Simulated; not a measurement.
{"formula": "K2PaUTe4", "space_group": "P2/m", "property": "Bader charges", "method": {"name": "r²SCAN+rVV10, with Bader's analysis of the density", "program": "our DFT code", "known_error": "In our tests on over 100 crystals, our DFT code's and VASP's mean charges of an element differed by 0.01 e in the median, and by about 0.3 e at most, in perchlorates, where our DFT code's match a calculation with all the electrons."}, "notes": ["A Bader charge is not an oxidation state: in a salt it's usually smaller, and in an alloy it also counts how the atoms share the space.", "Our own script averages the atoms' charges, and gives any maximum of the density on a bond between two like atoms of a non-metal or metalloid to those atoms.", "Electrons between the atoms, as in an electride, count as an atom's unless the density has a maximum there.", "The values leave out spin–orbit coupling.", "The remaining notes are on the crystal's structure and ground state.", "Few compounds of Pa have been made, so a missing competing phase is likelier than usual.", "A partly filled 5f shell has several states in r²SCAN, and a calculation can end in one that is up to 0.1 eV per atom above the lowest, with another gap and another ranking of the magnetic orders. In our tests, r²SCAN's volumes for metals with moments on uranium, plutonium or americium ran from 6% too small to 15% too large.", "The ground state's moments on protactinium and uranium are the spins alone, without the orbital moments that spin–orbit coupling brings. The real moments on protactinium and uranium, and their order, may be quite different, and in many such metals they vanish.", "DFT can miss strong correlation in the 5f bands of protactinium and uranium, so the real states at the Fermi level may be quite different.", "r²SCAN+rVV10 can give a metal moments that are too large, or that the real one lacks, and can choose the wrong order."], "caution": "The crystal's structure or ground state is in some doubt; see the notes after the results.", "values": {"mean_charges_e": {"K": 0.79, "Pa": 1.76, "U": 1.65, "Te": -1.25}, "mean_basin_volumes_Å3": {"K": 22.0, "Pa": 24.7, "U": 24.6, "Te": 48.1}}, "structure": {"cell": {"a": 7.793, "b": 4.443, "c": 8.639, "beta": 107.03}, "sites": [["K", "1a", 0, 0, 0], ["K", "1e", 0.5, 0.5, 0], ["Pa", "1f", 0, 0.5, 0.5], ["U", "1g", 0.5, 0, 0.5], ["Te", "2m", 0.2387, 0, 0.7196], ["Te", "2n", 0.2572, 0.5, 0.2802]], "relaxed_in": "r²SCAN+rVV10", "starting_structure": "a calculated one from the Alexandria database"}, "ground_state": {"method": "r²SCAN+rVV10", "program": "our DFT code", "energy_above_hull_meV_per_atom": 9, "magnetic_order": "antiferromagnetic", "kind_of_order_is_decided_in_this_method": false}, "notes_on_the_results": {"notes": ["The remaining notes are on the crystal's structure and ground state.", "The magnetic order is undecided, since the lowest states are too close to rank with confidence.", "Spin–orbit coupling takes the ground state's density of states at the Fermi level from 0.29 to 0.39 per eV per atom."]}, "run_times": {"this_property": ["Our DFT code, r²SCAN+rVV10 single point with Bader charges (16 atoms, 160 k-points, spin-polarised): 2.3 min on 16 vCPUs (AMD EPYC)."]}}